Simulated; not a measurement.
{"formula": "GaAlN2", "space_group": "I-42d", "property": "point defect", "of": {"defect": "interstitial H"}, "method": {"name": "r²SCAN supercell at one k-point, searched from several starting structures in PBEsol, corrected for its size, and set against HSE06's band edges", "program": "VASP 6.6.1, with our DFT code for the band edges and the permittivity, and pydefect 0.10.1 for the correction", "known_error": "Hydrogen's levels were 0.07 eV from measured ones on average in eight semiconductors, though in wide gaps it came out deep where a shallow state is also seen; formation energies were 0.5 eV off for Schottky and Frenkel pairs, nearly all in halides, and a like calculation of neutral oxygen vacancies was 0.8 eV off."}, "notes": ["Charges from +1 to −1 were calculated, in a supercell of 80 atoms whose images lie 9.9 Å apart. There, at one mean-value k-point, away from Γ, VASP relaxed nine defect structures with PBEsol, and then, with r²SCAN, the best at each charge that the defect held. A relaxation stops, often at its first step in the second functional, once it is predicted to gain under 4 meV more in the first or 8 meV in the second, and that gain is counted. One that runs out of steps may have up to 50 meV left. The size correction (after Kumagai and Oba) uses a static permittivity of 8.9.", "Only its likeliest places were calculated, so a lower one may have been missed. Only the nearest neighbours are listed, so longer bonds may be left out. HSE06 often makes so wide a gap too narrow, by a few tenths of an eV or, in the widest, by over 2 eV, so levels may lie further from one edge or both than is given, and one just inside the true gap may be missed. The edges' error also passes into the formation energies of charged states, and of those with a shallow or localised carrier.", "The remaining notes are on the crystal's structure and ground state.", "The gap in r²SCAN is typically 20 to 30% too narrow, by our tests."], "caution": "Some of these results are doubtful; see the notes after them.", "values": {"host_band_gap_eV": 4.23, "stable_charges": [1, -1], "transition_levels": [{"charges": "+1/-1", "above_valence_band_eV": 2.94, "below_conduction_band_eV": 1.29}], "formation_energy_with_fermi_level_at_valence_band_top_eV": {"+1": -0.12, "-1": 5.76}, "formation_energy_with_fermi_level_in_mid_gap_eV": 2.0, "growth_for_these_energies": {"favours_the_defect": "most", "chemical_potentials_from_elements_at_0_K_eV": {"H": -0.71}, "in_equilibrium_with": ["H₂ gas at 1000 K and 1 bar"]}}, "structure": {"cell": {"a": 4.432, "c": 8.871}, "sites": [["Ga", "4a", 0, 0, 0], ["Al", "4b", 0, 0, 0.5], ["N", "8d", 0.2626, 0.25, 0.125]], "relaxed_in": "r²SCAN", "starting_structure": "a calculated one from the Alexandria database"}, "ground_state": {"method": "r²SCAN", "program": "our DFT code", "energy_above_hull_meV_per_atom": 14, "magnetic_order": "none"}, "notes_on_the_results": {"notes": ["Aligned by the mean electrostatic potential, HSE06's valence-band top lies 0.62 eV below r²SCAN's, and its conduction-band bottom 0.17 eV above r²SCAN's, whose gap is 3.43 eV with the supercell's settings. Unless it is said below, a deep level stays put while those edges move, so its depth changes by that edge's shift.", "The level (+1/−1) takes more than one electron at once (negative U), and there the charge 0 lies 0.62 eV higher with its electron self-trapped (and its self-interaction taken out).", "At a charge of +1, it has 1 N at 1.05 Å. At a charge of −1, it has 2 Al at 1.79 Å and 2 Ga at 1.86 Å.", "These further numbers aren't settled. The distortion that traps the electron costs 1.10 eV, so that its light would peak at 2.45 eV.", "With the Fermi level at the valence-band top, the formation energy is 3.44 eV at a charge of 0. By these runs that charge is never stable.", "H₂ is taken as no richer than at 1000 K and 1 bar, and all else is at 0 K. With the Fermi level less than 0.12 eV above the valence-band top its energy is below zero, so it would form until it had pushed the Fermi level back.", "The remaining notes are on the crystal's structure and ground state.", "Another structure of this formula, one from the Materials Project in space group P3m1, lies 6 meV per atom below the crystal."]}, "run_times": {"this_property": ["Our DFT code, r²SCAN single point (8 atoms, 5×5×5 k-mesh): 5 s on 4 vCPUs (AMD EPYC).", "Our DFT code, HSE06 single point with band energies (8 atoms, 75 k-points, bands at 1 k-point): 14 s on 16 vCPUs (AMD EPYC).", "Our DFT code, r²SCAN single point with band energies (8 atoms, 245 k-points, bands at 4 k-points): 5 s on 4 vCPUs (AMD EPYC).", "Our DFT code, r²SCAN DFPT Γ-point phonons, permittivity and Born charges with their ground state (8 atoms, 5×5×5 k-mesh, further k-points of its own for the field's response): 22 s on 4 vCPUs (AMD EPYC).", "pydefect, finite-size charge corrections, 15 runs: 1 to 3 s each on 4 vCPUs, summing to 34 s.", "Its runs, timed or not, include those on the perfect crystal, and any on an element, but not those behind its hull of competing phases."]}}